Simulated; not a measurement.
{"formula": "SbP5", "space_group": "P2_1/m", "property": "Bader charges", "method": {"name": "r²SCAN, with Bader's analysis of the density", "program": "our DFT code", "known_error": "In our tests on over 100 crystals, our DFT code's and VASP's mean charges of an element differed by 0.01 e in the median, and by about 0.3 e at most, in perchlorates, where our DFT code's match a calculation with all the electrons."}, "notes": ["Sites are numbered by element in the order of the structure's list, and are given only where an element's atoms differ by 0.05 e or more.", "A Bader charge is not an oxidation state: in a salt it's usually smaller, and in an alloy it also counts how the atoms share the space.", "Our own script averages the atoms' charges, and gives any maximum of the density on a bond between two like atoms of a non-metal or metalloid to those atoms.", "Electrons between the atoms, as in an electride, count as an atom's unless the density has a maximum there.", "The values leave out spin–orbit coupling."], "structure": {"cell": {"a": 4.856, "b": 9.534, "c": 5.757, "beta": 103.82}, "sites": [["Sb", "2e", -0.0358, 0.25, 0.4714], ["P", "2e", 0.2993, 0.25, 0.907], ["P", "4f", 0.2886, 0.515, 0.3835], ["P", "4f", 0.3707, 0.587, 0.0443]], "relaxed_in": "r²SCAN", "starting_structure": "a calculated one from the Open Quantum Materials Database"}, "values": {"mean_charges_e": {"Sb": 0.79, "P": -0.16}, "charges_of_unlike_sites_e": {"P1": -0.24, "P2": -0.25, "P3": -0.03}, "mean_basin_volumes_Å3": {"Sb": 25.3, "P": 20.8}}, "ground_state": {"method": "r²SCAN", "program": "our DFT code", "energy_above_hull_meV_per_atom": 110, "magnetic_order": "none"}, "run_times": {"this_property": ["Our DFT code, r²SCAN single point with Bader charges (12 atoms, 336 k-points): 16 s on 16 vCPUs (Intel Xeon)."]}}